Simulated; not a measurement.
{"material": "amorphous SiO₂/largely crystalline HfO₂ with an oxide layer of 75% P and 25% In", "family": "dipole layers between amorphous silica and largely crystalline hafnia", "design": {"dopant": "P", "codopant": "In", "share": 25}, "added_cations_1e14_per_cm2": {"In": 1.81, "P": 5.44}, "method": "Learned potentials made this structure. NEP89 quenched the two films, and PET-MAD relaxed them, and then, with every mass set to 25 u, melted the middle of the stack at 5000 K, held it at 3200 K for 4.5 ps, cooled it to 1400 K in 9 ps and then to 100 K, and relaxed it. r²SCAN at 500 eV (PAW, Γ point, dipole correction) then relaxed it for up to 12 steps, towards 0.12 eV/Å. Atoms tagged 0 stayed where the potentials put them, and those tagged 2 moved as one body. The undoped stacks' and crystalline oxides' values were calculated beforehand in the DFT code, with the same PAW files. A threshold shift is the vacuum step of a blank, which is the same stack with a layer of HfO₂, less this stack's. In trials with P alone, no chain of bonds joined the silica to the hafnia in 3 of 16 cells. The shift of such a cell is that of two separate faces with the oxide between them, and not of a bonded gate stack.", "check_against_measurements": "This method missed its check: for six elements, differences between mean shifts were 0.32 V off, where 0.25 was allowed and predicting no change gives 0.44. That supports a large change's direction, and not its size. The other quantities are unchecked. No measured shift was compared for In. No measured shift was compared for P.", "limits": "There is no silicon channel, gate metal or fixed charge, and the layer was put at the interface by hand. The potentials have no explicit long-range electrostatics. PET-MAD's energies favour large dipoles more than r²SCAN's do, so it probably exaggerates differences between layers. The slab's free faces can set its gap. The melt's height is fixed by an assumed volume for each oxide, which the added thickness mostly repeats.", "note": "This is one small glass. Its step scatters from glass to glass by 0.6 to 1.2 V, depending on the layer, so only the mean of many is a prediction. A state's shares are as the DFT code divides it among the atoms, and another division would give other shares.", "zero_of_the_shifts": "The blank only adds HfO₂ to HfO₂, which should shift nothing, yet its vacuum step lies 0.26 ± 0.05 V from that of the stack with no layer, for an unknown cause. So the zero of these shifts is unsure by about that much, and those from the blank were mostly more negative than the measured ones.", "threshold_shift_of_all_cells_V": {"mean": -0.354, "standard_error": 0.098, "cells": 124, "mean_from_the_stack_with_no_layer": -0.081}, "r2SCAN": {"vacuum_step_hafnia_less_silica_eV": 0.586, "slab_gap_eV": 3.252, "highest_filled_state_shares": {"O": 0.96, "Si": 0.0, "Hf": 0.04, "P": 0.0, "In": 0.0}, "lowest_empty_state_shares": {"O": 0.52, "Si": 0.0, "Hf": 0.16, "P": 0.01, "In": 0.3}, "threshold_shift_V": -2.427, "largest_force_left_eV_per_angstrom": 0.074, "dopants": {"In": {"effective_coordination_number": 4.59, "oxygen_bond_angstrom": 2.094, "share_of_its_oxygens_on_Si": 0.0, "share_of_its_oxygens_on_Hf": 0.9}, "P": {"effective_coordination_number": 3.97, "oxygen_bond_angstrom": 1.536, "share_of_its_oxygens_on_Si": 0.21, "share_of_its_oxygens_on_Hf": 0.75}}, "Si_O_Si_bridges": 45, "oxygens_on_one_Si": 6, "O_O_bonds": 0}, "structure_from_the_learned_potentials": {"cell_angstrom": [10.5, 10.5, 30.0], "elements": "O Si O Si O O Si Si O Si O Si O O O O Si O O O O Si Si O O O Si O O O O O Si O O O O Si O O O O Si O O Si Si Si O O O Si O O Si O O O O O O Si Si O O O O O Si Si Si Si O Hf O O Hf O O O Hf Hf O O O Hf O Hf O Hf O O Hf O O O O Hf O O O O O Hf Hf O O Hf Hf O O Hf Hf O Hf O O Hf O O O O O O O O Hf O Hf O Hf O O O O O O Hf O O O Hf Hf Hf O O O P P P O O O O O P O In O O O O In O O O P O O P", "tags": "00111000011111000101011110011001010101110110101111110011011000000000001111222222211212111121222212111111212122222222212111122221112212121111211111111111111111111111111111", "positions_angstrom": [[10.264, 2.8, 5.344], [2.263, 7.018, 6.888], [4.271, 9.262, 12.596], [8.894, 2.401, 13.226], [4.22, 8.405, 10.098], [3.798, 2.827, 8.133], [10.419, 5.594, 7.383], [8.931, 3.667, 5.852], [3.517, 6.931, 5.885], [5.178, 8.861, 11.307], [5.84, 2.04, 9.557], [4.373, 2.742, 9.621], [1.187, 4.876, 13.525], [5.884, 10.219, 10.827], [2.628, 7.058, 8.468], [5.298, 7.05, 7.709], [6.586, 6.3, 8.301], [8.817, 0.538, 16.425], [7.691, 7.498, 8.366], [8.661, 6.648, 10.609], [1.378, 5.684, 6.705], [0.984, 3.665, 12.465], [4.483, 10.319, 13.813], [9.265, 2.565, 9.901], [0.07, 0.4, 10.639], [4.754, 1.205, 6.192], [3.985, 2.627, 6.528], [7.978, 0.449, 9.629], [1.605, 4.227, 11.073], [5.816, 10.239, 8.162], [1.142, 0.468, 5.974], [6.094, 10.098, 14.226], [9.658, 3.0, 8.414], [4.288, 1.356, 13.295], [2.437, 2.69, 5.98], [3.756, 3.956, 12.472], [10.167, 6.987, 8.16], [7.123, 6.402, 11.087], [4.183, 4.307, 10.012], [9.599, 2.037, 14.652], [7.506, 3.908, 5.066], [1.61, 8.55, 10.484], [6.366, 0.489, 9.496], [3.308, 9.922, 7.284], [9.909, 3.398, 12.468], [5.055, 7.336, 6.122], [0.516, 9.559, 9.833], [9.05, 7.456, 9.236], [6.366, 5.779, 9.806], [8.602, 1.226, 12.156], [9.575, 8.848, 9.766], [3.155, 4.786, 11.158], [1.452, 8.335, 6.38], [1.031, 9.946, 8.38], [2.838, 7.589, 9.989], [3.557, 1.927, 10.797], [5.306, 8.948, 5.898], [3.027, 6.384, 11.084], [6.308, 7.704, 11.616], [5.923, 6.235, 5.256], [10.247, 4.506, 8.566], [1.723, 9.815, 6.959], [6.281, 4.722, 5.827], [6.855, 5.044, 7.317], [4.933, 3.802, 5.899], [8.547, 2.899, 7.235], [9.44, 5.187, 6.162], [0.447, 2.175, 7.829], [0.943, 2.064, 6.259], [4.836, 10.209, 6.856], [3.397, 2.336, 12.381], [9.101, 1.109, 10.597], [7.323, 0.989, 18.724], [8.849, 6.692, 15.825], [0.658, 6.411, 24.871], [0.652, 8.853, 24.932], [9.407, 2.465, 24.509], [2.403, 6.46, 22.912], [4.153, 6.41, 24.869], [2.404, 1.213, 22.928], [2.403, 7.706, 24.501], [2.416, 6.371, 20.676], [9.953, 2.641, 17.149], [9.404, 9.185, 23.119], [5.443, 7.761, 14.672], [5.906, 2.465, 24.51], [3.991, 5.021, 21.197], [5.731, 4.208, 20.642], [0.828, 0.888, 16.03], [4.772, 8.276, 18.675], [5.901, 6.464, 22.911], [7.504, 5.06, 21.258], [0.657, 5.048, 23.394], [2.404, 3.931, 23.112], [7.655, 8.853, 24.934], [0.655, 3.61, 24.928], [6.416, 9.275, 19.193], [9.404, 7.709, 24.502], [7.32, 3.725, 17.384], [4.299, 7.174, 17.154], [3.417, 9.681, 18.501], [6.421, 9.19, 16.518], [6.062, 5.264, 18.934], [9.364, 5.593, 20.806], [4.154, 10.3, 23.41], [2.278, 1.245, 19.656], [9.407, 6.461, 22.915], [0.649, 4.419, 17.94], [7.656, 10.301, 23.412], [5.906, 3.936, 23.115], [7.656, 1.168, 24.887], [2.405, 2.463, 24.51], [0.654, 10.3, 23.411], [9.408, 3.931, 23.11], [7.658, 5.047, 23.391], [0.658, 1.166, 24.887], [4.153, 8.851, 24.93], [0.192, 7.783, 18.324], [4.156, 1.165, 24.886], [1.394, 8.158, 20.127], [9.286, 7.334, 19.993], [9.718, 9.689, 18.88], [9.683, 4.089, 19.426], [5.906, 9.189, 23.122], [7.658, 3.61, 24.925], [5.905, 1.217, 22.928], [5.904, 7.707, 24.501], [7.867, 8.241, 14.67], [7.973, 9.781, 17.855], [6.861, 2.571, 20.587], [4.154, 5.047, 23.393], [2.404, 9.186, 23.119], [3.919, 7.669, 20.298], [9.406, 1.212, 22.929], [1.478, 6.027, 18.832], [7.653, 6.413, 24.865], [8.999, 8.199, 17.077], [2.492, 9.901, 20.485], [0.752, 5.29, 21.317], [4.337, 10.381, 21.175], [4.154, 3.608, 24.926], [4.624, 6.152, 15.547], [2.472, 10.333, 16.726], [6.171, 0.629, 20.512], [0.253, 6.655, 14.953], [7.714, 10.258, 21.31], [9.888, 5.931, 17.385], [3.149, 2.225, 18.842], [6.504, 8.805, 15.036], [6.345, 4.874, 17.452], [8.344, 5.281, 14.378], [1.824, 2.315, 12.849], [1.366, 8.759, 17.102], [1.313, 4.58, 15.995], [0.715, 10.308, 21.346], [9.936, 1.496, 16.101], [7.169, 5.207, 12.179], [8.295, 2.709, 18.9], [3.337, 1.598, 17.443], [5.006, 4.553, 16.779], [2.76, 6.227, 14.816], [4.494, 2.532, 19.556], [9.506, 9.284, 20.88], [2.316, 3.505, 18.674], [7.458, 3.152, 13.509], [6.919, 6.104, 16.677], [1.357, 5.615, 14.872], [5.822, 4.942, 14.242], [3.533, 10.053, 15.082], [7.165, 4.689, 13.643]]}, "structure_after_r2SCAN": {"cell_angstrom": [10.5, 10.5, 30.0], "elements": "O Si O Si O O Si Si O Si O Si O O O O Si O O O O Si Si O O O Si O O O O O Si O O O O Si O O O O Si O O Si Si Si O O O Si O O Si O O O O O O Si Si O O O O O Si Si Si Si O Hf O O Hf O O O Hf Hf O O O Hf O Hf O Hf O O Hf O O O O Hf O O O O O Hf Hf O O Hf Hf O O Hf Hf O Hf O O Hf O O O O O O O O Hf O Hf O Hf O O O O O O Hf O O O Hf Hf Hf O O O P P P O O O O O P O In O O O O In O O O P O O P", "tags": "00111000011111000101011110011001010101110110101111110011011000000000001111222222211212111121222212111111212122222222212111122221112212121111211111111111111111111111111111", "positions_angstrom": [[10.264, 2.8, 5.344], [2.263, 7.018, 6.888], [4.259, 9.266, 12.603], [8.914, 2.492, 13.238], [4.207, 8.428, 10.091], [3.798, 2.827, 8.133], [10.419, 5.594, 7.383], [8.931, 3.667, 5.852], [3.517, 6.931, 5.885], [5.159, 8.89, 11.308], [5.857, 2.062, 9.528], [4.388, 2.759, 9.616], [1.279, 4.882, 13.524], [5.835, 10.262, 10.825], [2.628, 7.058, 8.468], [5.298, 7.05, 7.709], [6.586, 6.3, 8.301], [8.855, 0.647, 16.4], [7.691, 7.498, 8.366], [8.656, 6.661, 10.608], [1.378, 5.684, 6.705], [1.001, 3.701, 12.454], [4.494, 10.338, 13.812], [9.259, 2.565, 9.894], [0.062, 0.403, 10.645], [4.754, 1.205, 6.192], [3.985, 2.627, 6.528], [7.967, 0.448, 9.674], [1.617, 4.253, 11.052], [5.816, 10.239, 8.162], [1.142, 0.468, 5.974], [6.106, 10.127, 14.199], [9.658, 3.0, 8.414], [4.292, 1.36, 13.258], [2.437, 2.69, 5.98], [3.774, 3.955, 12.441], [10.167, 6.987, 8.16], [7.115, 6.433, 11.088], [4.2, 4.326, 9.993], [9.643, 2.172, 14.656], [7.506, 3.908, 5.066], [1.6, 8.55, 10.48], [6.36, 0.504, 9.5], [3.308, 9.922, 7.284], [9.918, 3.48, 12.446], [5.055, 7.336, 6.122], [0.509, 9.567, 9.836], [9.05, 7.46, 9.236], [6.369, 5.79, 9.805], [8.632, 1.289, 12.187], [9.572, 8.858, 9.745], [3.17, 4.795, 11.143], [1.452, 8.335, 6.38], [1.031, 9.946, 8.38], [2.835, 7.598, 9.991], [3.565, 1.938, 10.77], [5.306, 8.948, 5.898], [3.041, 6.394, 11.077], [6.308, 7.751, 11.584], [5.923, 6.235, 5.256], [10.247, 4.506, 8.566], [1.723, 9.815, 6.959], [6.281, 4.722, 5.827], [6.855, 5.044, 7.317], [4.933, 3.802, 5.899], [8.547, 2.899, 7.235], [9.44, 5.187, 6.162], [0.447, 2.175, 7.829], [0.943, 2.064, 6.259], [4.836, 10.209, 6.856], [3.399, 2.341, 12.358], [9.097, 1.126, 10.628], [7.401, 1.097, 18.718], [8.891, 6.778, 15.835], [0.746, 6.568, 24.87], [0.741, 9.009, 24.931], [9.495, 2.621, 24.508], [2.492, 6.617, 22.911], [4.241, 6.566, 24.868], [2.493, 1.369, 22.927], [2.492, 7.863, 24.5], [2.489, 6.488, 20.686], [10.015, 2.738, 17.155], [9.492, 9.342, 23.118], [5.458, 7.806, 14.706], [5.994, 2.621, 24.509], [4.078, 5.182, 21.171], [5.833, 4.323, 20.69], [0.866, 0.986, 16.009], [4.821, 8.406, 18.702], [5.989, 6.621, 22.91], [7.583, 5.199, 21.263], [0.745, 5.204, 23.393], [2.492, 4.087, 23.112], [7.743, 9.01, 24.933], [0.743, 3.766, 24.928], [6.478, 9.39, 19.188], [9.492, 7.865, 24.501], [7.384, 3.765, 17.311], [4.353, 7.228, 17.222], [3.481, 9.805, 18.482], [6.468, 9.263, 16.506], [6.2, 5.288, 18.934], [9.44, 5.727, 20.819], [4.243, 10.456, 23.409], [2.343, 1.342, 19.661], [9.495, 6.617, 22.914], [0.713, 4.543, 17.964], [7.744, 10.457, 23.411], [5.994, 4.092, 23.114], [7.744, 1.324, 24.886], [2.493, 2.619, 24.509], [0.743, 10.456, 23.41], [9.496, 4.087, 23.11], [7.746, 5.204, 23.39], [0.746, 1.322, 24.886], [4.241, 9.008, 24.929], [0.25, 7.892, 18.323], [4.244, 1.322, 24.885], [1.445, 8.279, 20.112], [9.345, 7.448, 19.976], [9.753, 9.795, 18.87], [9.736, 4.237, 19.419], [5.994, 9.346, 23.122], [7.746, 3.766, 24.924], [5.993, 1.373, 22.927], [5.992, 7.864, 24.5], [7.884, 8.301, 14.635], [8.024, 9.889, 17.847], [6.944, 2.688, 20.575], [4.242, 5.203, 23.392], [2.492, 9.342, 23.118], [3.953, 7.866, 20.332], [9.494, 1.368, 22.928], [1.538, 6.147, 18.818], [7.741, 6.569, 24.864], [9.07, 8.319, 17.025], [2.575, 10.01, 20.508], [0.834, 5.443, 21.316], [4.423, 10.517, 21.172], [4.242, 3.764, 24.925], [4.637, 6.218, 15.615], [2.514, 10.453, 16.732], [6.251, 0.74, 20.507], [0.273, 6.673, 14.894], [7.794, 10.384, 21.306], [9.951, 6.041, 17.362], [3.203, 2.336, 18.852], [6.531, 8.852, 15.034], [6.42, 4.918, 17.445], [8.343, 5.369, 14.367], [1.82, 2.329, 12.804], [1.412, 8.886, 17.104], [1.356, 4.641, 15.998], [0.795, 10.434, 21.339], [9.982, 1.605, 16.102], [7.127, 5.262, 12.191], [8.364, 2.831, 18.886], [3.361, 1.726, 17.44], [5.055, 4.62, 16.816], [2.79, 6.294, 14.822], [4.549, 2.637, 19.553], [9.589, 9.407, 20.881], [2.359, 3.614, 18.708], [7.468, 3.224, 13.507], [6.982, 6.16, 16.678], [1.398, 5.656, 14.862], [5.816, 4.99, 14.269], [3.561, 10.109, 15.092], [7.16, 4.759, 13.664]]}, "run_times": ["melt and quench of 2 cells with the learned potential PET-MAD, 64 runs (170 atoms): 2,141 to 4,055 s each on 4 vCPUs (AMD EPYC, Intel Xeon).", "r²SCAN relaxation, 128 runs (170 atoms): 120 to 1,456 s each on 16 vCPUs (AMD EPYC, Intel Xeon).", "HSE06 single point, 4 runs (170 atoms): 403 to 1,291 s each on 16 vCPUs (AMD EPYC, Intel Xeon)."]}